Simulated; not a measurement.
{"formula": "HfZrO4", "space_group": "P-1", "property": "a dopant's or impurity's charge states, levels and formation energy", "of": {"defect": "S on O's site", "site": ["O", "2i", 0.4289, 0.167, 0.3435]}, "series": ["Guests on O's site in HfZrO4 (P-1)", "S on O's site in different crystals"], "results": {"r²SCAN": {"method": {"name": "r²SCAN supercell at one k-point, searched from several starting structures in PBEsol, with more supplied afterwards, corrected for its size, and set against HSE06's band edges, with the energies of the states that are stable or nearly so from a larger supercell of 144 atoms", "program": "VASP 6.6.1 for the supercells and the alignment of the band edges, and our DFT code for the host's permittivities, gap in HSE06 and competing phases, with our own scripts for the search, the relaxations and the size correction", "known_error": "As it's run here, against 16 measured levels of s and p elements on a site (12 in Si or Ge), this method was 0.09 eV off on average, or 7% of the gap (34% at worst), where guessing mid-gap is 31% off. That passed our mark. It gave no value for 2 more. The tests of the method as it's run here weren't blind: the calculation, and our rules for which values count, were refined after results on those cases had been seen, though nothing was fitted to them. Formation energies were checked only for 8 interstitial 3d metals in Si, and were 0.43 eV (16%) from measured ones on average, and mostly too low.", "formation_energies": "They are VASP's, all lowered by 0.12 eV, which is our DFT code's difference from it on single points at a charge of 0, each with its own elements. That is because VASP's PAW files here are lighter. At a charge of +6 the shifted energy still lies about 0.21 eV above our DFT code's."}, "values": {"host_band_gap_in_HSE06_eV": 5.38, "stable_charges": [6, 2, 0], "further_charges_may_be_stable": true, "transition_levels": [{"charges": "+6/+2", "above_valence_band_eV": 1.52, "below_conduction_band_eV": 3.85}, {"charges": "+2/0", "above_valence_band_eV": 1.98, "below_conduction_band_eV": 3.4}], "formation_energy_with_fermi_level_at_valence_band_top_eV": {"+6": -7.83, "+4": -4.6, "+3": -2.76, "+2": -1.73, "+1": 0.63, "0": 2.23}, "formation_energy_with_fermi_level_in_mid_gap_eV": 2.23, "growth_for_these_energies": {"favours_the_defect": "most", "chemical_potentials_from_elements_at_0_K_eV": {"S": -0.11, "O": -2.95}, "in_equilibrium_with": ["solid ZrOS from the Materials Project", "solid ZrO₂ from the Materials Project"]}}, "bader_charges": {"method": "Bader's partition of r²SCAN's density in our DFT code, on VASP's structures and spins, in units of e. They are usually much smaller than formal charges.", "by_the_cell's_charge": {"+6": {"guest": 2.68, "atom_that_it_replaces": -1.33, "nearest_neighbours": [{"element": "O", "count": 3, "mean_charge": -1.38, "in_the_perfect_crystal": -1.36}]}, "+2": {"guest": -0.13, "atom_that_it_replaces": -1.33, "nearest_neighbours": [{"element": "O", "count": 1, "mean_charge": -1.19, "in_the_perfect_crystal": -1.33}]}, "0": {"guest": -1.14, "atom_that_it_replaces": -1.33, "nearest_neighbours": [{"element": "Hf", "count": 1, "mean_charge": 2.62, "in_the_perfect_crystal": 2.73}, {"element": "Zr", "count": 2, "mean_charge": 2.6, "in_the_perfect_crystal": 2.69}, {"element": "O", "count": 5, "mean_charge": -1.34, "in_the_perfect_crystal": -1.35}]}, "−2": {"guest": -1.29, "atom_that_it_replaces": -1.33, "nearest_neighbours": [{"element": "Hf", "count": 2, "mean_charge": 2.53, "in_the_perfect_crystal": 2.73}, {"element": "Zr", "count": 2, "mean_charge": 2.4, "in_the_perfect_crystal": 2.69}, {"element": "O", "count": 4, "mean_charge": -1.35, "in_the_perfect_crystal": -1.35}]}}}, "second_code": {"method": "Our DFT code repeated the stable states in r²SCAN as single points on VASP's structures and spins, with its own PAW files and its own energies of the elements. It then searched each for a lower electronic state, with the spin free and the atoms held. The structures, the band edges, any change in a larger supercell and any hydrogen-like estimate are taken from the first calculation, so those aren't checked.", "levels_above_valence_band": {"(+6/+2)": {"VASP_eV": 1.52, "dft_eV": 1.57, "difference_as_percent_of_the_gap": 0.8}, "(+2/0)": {"VASP_eV": 1.98, "dft_eV": 2.0, "difference_as_percent_of_the_gap": 0.3}}, "formation_energy_from_the_elements_in_mid_gap": {"VASP_eV": 5.19, "dft_eV": 5.06, "difference_as_percent": -2.4}, "search_by_charge": {"+6": "It found no state more than 0.05 eV lower.", "+2": "It found no state more than 0.05 eV lower.", "0": "It found no state more than 0.05 eV lower.", "−2": "It found no state more than 0.05 eV lower."}}, "g0w0": {"method": "Our DFT code ran G₀W₀ from r²SCAN, without spin–orbit coupling, on the host's own cell, with a k-mesh of 3×3×3, and on the defect's closed shells, with the supercell's 72 sites and one k-point. A closed shell's quasiparticle gives the level with the atoms held, and our own code corrects that for the cell's size, taking its charge as a point. VASP's energy of the relaxation that follows is added where an electron leaves, and subtracted where one arrives. A level that takes several electrons at once is the mean of its steps. These levels weren't converged in the cell's size or checked against measurements, and a d or f level can depend strongly on the functional from which G₀W₀ starts.", "host's_gap_eV": 5.74, "levels": {"(+2/0)": {"r²SCAN's_level_as_percent_of_HSE06's_gap": 37, "G₀W₀'s_level_above_its_valence_band_eV": 2.08, "as_percent_of_its_gap": 36, "steps": [{"from_charge": 2, "to_charge": 1, "G₀W₀'s_level_with_the_atoms_held_eV": 4.68, "r²SCAN's_relaxation_energy_eV": 2.04, "change_in_a_larger_supercell_eV": -0.03}, {"from_charge": 0, "to_charge": 1, "G₀W₀'s_level_with_the_atoms_held_eV": 0.73, "r²SCAN's_relaxation_energy_eV": 0.87, "change_in_a_larger_supercell_eV": -0.04}]}}}}, "HSE06": {"method": {"name": "HSE06 supercell at one k-point, with the atoms relaxed from where r²SCAN left them after a search in PBEsol, and from the structures that were supplied afterwards, and corrected for its size, with r²SCAN's changes of energy in a larger supercell of 144 atoms", "program": "Our DFT code, after the semilocal runs in VASP 6.6.1, with our own scripts for the search, the relaxations and the size correction", "known_error": "As it's run here, against 18 measured levels of s and p elements on a site (13 in Si or Ge), this method was 0.08 eV off on average, or 9% of the gap (36% at worst), and mostly too high, where guessing mid-gap is 32% off. That passed our mark. The tests of the method as it's run here weren't blind: the calculation, and our rules for which values count, were refined after results on those cases had been seen, though nothing was fitted to them."}, "values": {"host_band_gap_eV": 5.45, "stable_charges": null, "transition_levels": [{"charges": "+6/+2", "above_valence_band_eV": 1.72, "below_conduction_band_eV": 3.73}, {"charges": "+2/0", "above_valence_band_eV": 2.11, "below_conduction_band_eV": 3.34}, {"charges": "0/-2", "above_valence_band_eV": null, "below_conduction_band_eV": null}]}, "second_code": {"method": "For a random sample, VASP repeated this study in HSE06 with its own PAW files, from the same structures of r²SCAN's and those that were supplied, which it relaxed. It shares the host's gap, the step from the supercell's k-point to the valence-band top, the permittivity and r²SCAN's changes in a larger supercell. It tried only the spins that those structures had, and made no search for a lower state.", "levels_above_valence_band": {"(+6/+2)": {"dft_eV": 1.72, "VASP_eV": 1.71, "difference_as_percent_of_the_gap": -0.2}, "(+2/0)": {"dft_eV": 2.11, "VASP_eV": 2.1, "difference_as_percent_of_the_gap": -0.1}}, "formation_energy_from_the_elements_in_mid_gap": {"dft_eV": 4.96, "VASP_eV": 5.07, "difference_as_percent": 2.3}}}, "DD-RSH-CAM": {"method": {"name": "DD-RSH-CAM supercell at one k-point, with the atoms relaxed from where r²SCAN left them after a search in PBEsol, and from the structures that were supplied afterwards, and corrected for its size, with r²SCAN's changes of energy in a larger supercell of 144 atoms", "program": "Our DFT code, after the semilocal runs in VASP 6.6.1, with our own scripts for the search, the relaxations and the size correction", "known_error": "As it's run here, against 16 measured levels of s and p elements on a site (13 in Si or Ge), this method was 0.10 eV off on average, or 10% of the gap (42% at worst), and mostly too high, where guessing mid-gap is 31% off. That passed our mark. It gave no value for 2 more. The tests of the method as it's run here weren't blind: the calculation, and our rules for which values count, were refined after results on those cases had been seen, though nothing was fitted to them."}, "values": {"host_band_gap_eV": 6.53, "stable_charges": null, "transition_levels": [{"charges": "+6/+2", "above_valence_band_eV": 2.48, "below_conduction_band_eV": 4.05}, {"charges": "+2/0", "above_valence_band_eV": 2.82, "below_conduction_band_eV": 3.71}, {"charges": "0/-2", "above_valence_band_eV": null, "below_conduction_band_eV": null}]}, "second_code": {"method": "For a random sample, VASP repeated this study in DD-RSH-CAM with its own PAW files, from the same structures of r²SCAN's and those that were supplied, which it relaxed. It shares the host's gap, the step from the supercell's k-point to the valence-band top, the permittivity and r²SCAN's changes in a larger supercell. It tried only the spins that those structures had, and made no search for a lower state.", "levels_above_valence_band": {"(+6/+2)": {"dft_eV": 2.48, "VASP_eV": 2.52, "difference_as_percent_of_the_gap": 0.7}, "(+2/0)": {"dft_eV": 2.82, "VASP_eV": 2.81, "difference_as_percent_of_the_gap": -0.1}}}}}, "formation_energy_from_the_elements_in_mid_gap": {"about": "The guest comes from its element at 0 K, and any atom that it replaces returns to its own, so no compound limits their chemical potentials. The Fermi level is in the middle of HSE06's gap, and each method has its own lowest charge there. The elements have r²SCAN's structures and magnetic orders in each method, but for weak moments and moves worth under 0.05 eV, and any change that r²SCAN found in a larger supercell is added in each. Unless it's noted otherwise, the r²SCAN and rev-vdW-DF2 values are VASP's, shifted by our DFT code's difference from it on single points in r²SCAN. The HSE06 value comes from the same code and supercells as its levels, with no dispersion forces. The rev-vdW-DF2 value comes from single points in VASP on r²SCAN's structures and spins, at each charge within 0.5 eV of the lowest in r²SCAN. HSE06's and rev-vdW-DF2's formation energies haven't been checked against measurements.", "r²SCAN": {"program": "VASP, shifted towards our DFT code", "charge": 0, "energy_eV": 5.06}, "HSE06": {"program": "our DFT code", "charge": 0, "energy_eV": 4.96, "by_charge_with_fermi_level_at_valence_band_top_eV": {"+6": -6.13, "+2": 0.74, "0": 4.96}}, "rev-vdW-DF2": {"program": "VASP, shifted towards our DFT code", "charge": 0, "energy_eV": 4.89}, "agreement": {"on_the_sign": "they agree", "spread_eV": 0.17, "spread_as_percent_of_the_mean_size": 3}}, "explaining_quantities": {"about": "These are for the first supercell, and the charges that came out stable, except those whose energy is only an estimate. Each functional relaxes from the last one's structure, and stops once it's predicted to gain under 8 meV more (16 in r²SCAN, after its first step), so distances may be a few hundredths of an Å off its own minimum, or still the last one's. One k-point can split bonds that should be equal, by as much as 6% for a soft centre in a narrow gap, and so a splitting of that size doesn't show a real distortion. A guest's move off its site may be false too. Orbitals are Kohn–Sham ones at the supercell's one k-point, which misses the band edges, and count from that functional's own valence-band top with no correction for the cell's charge, so they aren't transition levels. The nearest atoms needn't all be bonded.", "host_band_edges_on_r²SCAN's_structure_with_the_mean_potentials_aligned": {"r²SCAN": {"valence_band_top_eV": 0.0, "conduction_band_bottom_eV": 4.29}, "HSE06": {"valence_band_top_eV": -0.7, "conduction_band_bottom_eV": 4.68}}, "host_static_permittivity_in_r²SCAN_principal_values": [15.5, 19.6, 21.4], "r²SCAN": {"moments_and_shares": "within VASP's atomic spheres", "nearest_atoms_of_the_replaced_atom_Å": {"Hf": [2.04], "Zr": [2.07, 2.15], "O": [2.54]}, "by_charge": {"+6": {"nearest_atoms_Å": {"O": [1.52, 1.54, 1.54], "Zr": [2.57]}, "guest_off_its_site_Å": 3.03, "largest_move_of_a_host_atom_Å": 1.49, "the_cell's_moment_μB": 0, "highest_filled_orbital": {"eV": -0.13, "percent_on_the_guest": 2}, "lowest_empty_orbital": {"eV": 4.14, "percent_on_the_guest": 0}}, "+2": {"nearest_atoms_Å": {"O": [1.72, 2.52], "Hf": [2.5], "Zr": [2.53]}, "guest_off_its_site_Å": 1.37, "largest_move_of_a_host_atom_Å": 0.28, "the_cell's_moment_μB": 0, "highest_filled_orbital": {"eV": 0.32, "percent_on_the_guest": 29}, "lowest_empty_orbital": {"eV": 3.56, "percent_on_the_guest": 21}}, "0": {"no_atom_moved_in_this_functional": true, "nearest_atoms_Å": {"Hf": [2.38], "Zr": [2.41, 2.58, 2.96], "O": [2.68, 2.7, 2.75, 2.79, 2.88, 2.91, 2.95]}, "guest_off_its_site_Å": 0.77, "largest_move_of_a_host_atom_Å": 0.38, "the_cell's_moment_μB": 0, "highest_filled_orbital": {"eV": 0.68, "percent_on_the_guest": 40}, "lowest_empty_orbital": {"eV": 4.38, "percent_on_the_guest": 0}}, "-2": {"is_settled": false, "nearest_atoms_Å": {"Hf": [2.37, 2.66], "Zr": [2.45, 2.52], "O": [2.56, 2.57, 2.64, 2.83, 2.94]}, "guest_off_its_site_Å": 1.17, "largest_move_of_a_host_atom_Å": 0.51, "the_cell's_moment_μB": 0, "highest_filled_orbital": {"eV": 3.75, "percent_on_the_guest": 2}, "lowest_empty_orbital": {"eV": 4.49, "percent_on_the_guest": 0}}}}, "HSE06": {"moments_and_shares": "Hirshfeld's and Voronoi's, in our DFT code", "nearest_atoms_of_the_replaced_atom_Å": {"Hf": [2.05], "Zr": [2.06, 2.14], "O": [2.53]}, "by_charge": {"+6": {"is_settled": false, "nearest_atoms_Å": {"O": [1.51, 1.53, 1.53], "Zr": [2.57]}, "guest_off_its_site_Å": 3.04, "largest_move_of_a_host_atom_Å": 1.5, "the_cell's_moment_μB": 0, "highest_filled_orbital": {"eV": -0.1, "percent_on_the_guest": 5}, "lowest_empty_orbital": {"eV": 5.34, "percent_on_the_guest": 0}}, "+2": {"is_settled": false, "nearest_atoms_Å": {"O": [1.69, 2.53], "Hf": [2.5], "Zr": [2.54]}, "guest_off_its_site_Å": 1.4, "largest_move_of_a_host_atom_Å": 0.28, "the_cell's_moment_μB": 0, "highest_filled_orbital": {"eV": 0.48, "percent_on_the_guest": 36}, "lowest_empty_orbital": {"eV": 4.84, "percent_on_the_guest": 28}}, "0": {"is_settled": false, "nearest_atoms_Å": {"Hf": [2.38], "Zr": [2.41, 2.58], "O": [2.68, 2.69, 2.76, 2.79, 2.85, 2.91, 2.96]}, "guest_off_its_site_Å": 0.77, "largest_move_of_a_host_atom_Å": 0.39, "the_cell's_moment_μB": 0, "highest_filled_orbital": {"eV": 0.93, "percent_on_the_guest": 50}, "lowest_empty_orbital": {"eV": 5.54, "percent_on_the_guest": 2}}, "-2": {"is_settled": false, "nearest_atoms_Å": {"Hf": [2.38, 2.63], "Zr": [2.45, 2.53], "O": [2.56, 2.56, 2.64, 2.83, 2.91, 2.97]}, "guest_off_its_site_Å": 1.19, "largest_move_of_a_host_atom_Å": 0.5, "the_cell's_moment_μB": 0, "highest_filled_orbital": {"eV": 4.33, "percent_on_the_guest": 8}, "lowest_empty_orbital": {"eV": 5.65, "percent_on_the_guest": 1}}}}, "DD-RSH-CAM": {"moments_and_shares": "Hirshfeld's and Voronoi's, in our DFT code", "nearest_atoms_of_the_replaced_atom_Å": {"Hf": [2.05], "Zr": [2.06, 2.13], "O": [2.52]}, "by_charge": {"+6": {"is_settled": false, "nearest_atoms_Å": {"O": [1.5, 1.51, 1.52], "Zr": [2.57]}, "guest_off_its_site_Å": 3.07, "largest_move_of_a_host_atom_Å": 1.48, "the_cell's_moment_μB": 0, "highest_filled_orbital": {"eV": -0.07, "percent_on_the_guest": 11}, "lowest_empty_orbital": {"eV": 6.4, "percent_on_the_guest": 0}}, "+2": {"is_settled": false, "nearest_atoms_Å": {"O": [1.67, 2.53], "Hf": [2.5], "Zr": [2.53]}, "guest_off_its_site_Å": 1.41, "largest_move_of_a_host_atom_Å": 0.3, "the_cell's_moment_μB": 0, "highest_filled_orbital": {"eV": 0.71, "percent_on_the_guest": 40}, "lowest_empty_orbital": {"eV": 5.97, "percent_on_the_guest": 25}}, "0": {"is_settled": false, "nearest_atoms_Å": {"Hf": [2.38], "Zr": [2.4, 2.56], "O": [2.68, 2.69, 2.75, 2.8, 2.84, 2.92]}, "guest_off_its_site_Å": 0.78, "largest_move_of_a_host_atom_Å": 0.41, "the_cell's_moment_μB": 0, "highest_filled_orbital": {"eV": 1.06, "percent_on_the_guest": 53}, "lowest_empty_orbital": {"eV": 6.61, "percent_on_the_guest": 3}}, "-2": {"is_settled": false, "nearest_atoms_Å": {"Hf": [2.38, 2.62], "Zr": [2.45, 2.52], "O": [2.56, 2.57, 2.66, 2.84, 2.89, 2.97]}, "guest_off_its_site_Å": 1.16, "largest_move_of_a_host_atom_Å": 0.48, "the_cell's_moment_μB": 0, "highest_filled_orbital": {"eV": 4.78, "percent_on_the_guest": 9}, "lowest_empty_orbital": {"eV": 6.72, "percent_on_the_guest": 2}}}}}, "structure": {"host": {"relaxed_in": "r²SCAN", "relaxed_by": "our DFT code", "cell": {"a": 5.133, "b": 5.204, "c": 5.312, "alpha": 89.89, "beta": 80.57, "gamma": 89.85}, "sites": [["Hf", "2i", 0.2229, 0.4587, 0.2084], ["Zr", "2i", 0.2246, 0.0427, 0.7095], ["O", "2i", 0.0505, 0.7554, 0.9784], ["O", "2i", 0.052, 0.7403, 0.4782], ["O", "2i", 0.4289, 0.167, 0.3435], ["O", "2i", 0.4318, 0.3345, 0.8447]], "starting_structure": "an ordered model of a disordered alloy, made by putting other elements into a structure from the Materials Project or the Crystallography Open Database and relaxing it with the learned potential PET-OMat"}, "defect_in_r²SCAN": {"supercell_vectors_Å": [[-6.006, 5.199, -5.218], [-6.042, -5.209, -5.214], [-3.35, 0.023, 10.493]], "the_16_nearest_atoms_from_the_guest_by_charge_Å": {"+6": [["O", 1.04, -1.1, 0.15], ["O", 0.72, 1.32, 0.31], ["O", -0.93, -0.39, 1.16], ["Zr", -1.47, 0.2, -2.11], ["O", -2.38, 1.1, -0.55], ["O", 0.4, -1.07, -2.63], ["O", 0.03, 1.6, -2.4], ["O", -1.82, -1.69, -1.54], ["Hf", -0.19, -2.34, 1.84], ["O", -1.84, 1.91, 2.02], ["O", 1.35, -1.2, 2.8], ["Hf", 1.58, -2.61, -1.44], ["Zr", -3.13, 0.44, 1.35], ["Hf", 1.55, 2.72, -1.43], ["O", 1.0, 1.45, 2.99], ["Hf", -0.13, 2.98, 1.81]], "+2": [["O", -0.15, 1.21, -1.21], ["Hf", -1.14, 2.14, 0.6], ["O", 0.84, -2.34, 0.39], ["Zr", 2.19, -0.77, 0.99], ["Zr", -1.53, -0.38, -2.05], ["O", 0.27, -1.44, -2.33], ["O", -2.63, 0.87, -0.44], ["O", 2.67, 0.8, -0.4], ["O", -2.17, -1.82, -0.62], ["O", 0.74, 2.89, 0.38], ["O", -1.55, -1.76, 1.97], ["O", -1.94, 0.94, 2.22], ["Hf", 1.61, 2.39, -1.59], ["O", 1.19, -1.23, 2.81], ["Zr", -0.59, -0.31, 3.32], ["Zr", -3.21, -0.69, 0.98]], "0": [["Hf", -1.0, 2.15, -0.21], ["Zr", 2.26, -0.77, 0.27], ["Zr", -0.42, -0.27, 2.53], ["O", 1.05, -2.44, -0.32], ["O", -2.0, 0.95, 1.55], ["O", -0.27, 1.55, -2.26], ["O", -1.54, -1.89, 1.35], ["O", 1.36, -1.27, 2.2], ["O", -2.53, 0.89, -1.12], ["O", -1.99, -1.74, -1.31], ["Zr", -1.26, -0.21, -2.67], ["O", 2.72, 0.79, -1.13], ["O", 0.85, 2.96, -0.4], ["Zr", -3.04, -0.66, 0.32], ["O", 0.49, -1.29, -2.93], ["Hf", -0.83, -3.27, -0.11]], "-2, not settled": [["Hf", -1.94, 0.64, -1.2], ["Zr", 1.14, -2.07, -0.67], ["Zr", -1.36, -1.54, 1.47], ["O", -0.02, -0.26, 2.55], ["O", 2.45, -0.48, 0.61], ["O", -0.28, 2.04, -1.65], ["Hf", 1.52, 0.97, 1.95], ["O", 1.83, -0.54, -2.1], ["O", 0.42, 2.6, 1.29], ["O", 0.32, -2.72, 1.15], ["O", -3.01, -0.39, 0.54], ["O", -1.05, -0.04, -2.99], ["O", -2.47, 2.11, 0.29], ["O", 2.71, 2.06, 0.29], ["Zr", 1.1, 3.17, -0.68], ["Hf", 0.67, 1.05, -3.27]]}}}, "notes": {"on all the methods": ["Charges from +6 to −2 were calculated, in a supercell of 72 atoms whose images lie 9.5 Å apart. There, at one mean-value k-point, away from Γ, VASP relaxed 291 defect structures with PBEsol, and then, with r²SCAN, the best at each charge that the defect held. A relaxation stops, often at its first step in the second functional, once it is predicted to gain under 4 meV more in the first or 8 meV in the second (16 after its first step), and that gain is counted. One that runs out of steps may have up to 50 meV left. The size correction (after Kumagai and Oba) uses a static permittivity of 16 to 21 by axis. Of the structures in PBEsol, 92 began from random distortions on the reported site, at charges of +6, +5, +4, +3, +2, +1, 0, −1 and −2, and eleven of these came to no usable end. Where PBEsol left other forms near the best there, the lowest few were relaxed in r²SCAN too. Last, 16 in PBEsol began from the best structure of a nearby charge. That stage, with its finds carried to nearby charges, lowered the first supercell's own state by 0.20 eV at +6. Since the first supercell's size can decide between close structures, two more of them, at a charge of +4, were relaxed in r²SCAN in a larger one too. No clearly lower state came of that. After all that, one more structure on the reported site was supplied, since other runs of ours suggested a lower state or a further stable charge. At +6 there was one that we had relaxed from the same defect's structure in a like crystal. That one was relaxed in r²SCAN in the first supercell and, if it was sound there, in the larger one, which decides. That lowered r²SCAN's own state by 1.05 eV at +6. No such find was supplied at other charges, whose changes in the larger supercell stay as they were. Any other site is compared with this one as it was before those finds. Each of three sites of O had its own search through the charges. The numbers here are for the site O3, on which the defect costs least in r²SCAN, to within 0.1 eV, in mid-gap. Of the four sites that O has, only three were calculated.", "The levels on the other sites are only for information, and are from r²SCAN's energies in the first supercell, counted from HSE06's valence-band top. On O2 it costs 0.32 eV more in mid-gap, and has (+4/0) at 1.85 eV; (0/−1) at 5.15 eV; (−1/−2) at 5.32 eV. On O1 it costs 0.45 eV more in mid-gap, and has (+6/+4) at 1.42 eV; (+4/0) at 1.87 eV.", "No charge more positive than +6 was calculated, though it may reach one, so a level may be missing, and the formation energy too high.", "At a charge of +6 it has moved so far that it is really an interstitial beside a vacancy.", "An electron that might trap itself beside it wasn't sought.", "Only the nearest neighbours are listed, so longer bonds may be left out.", "An element's sites are numbered in the order in which the structure lists them.", "Every value leaves out spin–orbit coupling, which in r²SCAN hardly changes the host's gap.", "The host was relaxed with its symmetry kept. On a coarser k-mesh that both codes took, VASP's gap with the supercell's PAW files differs from our DFT code's in HSE06 by −0.027 eV (−0.5%), and in DD-RSH-CAM by −0.047 eV (−0.7%). The conduction-band bottom is set by our DFT code's gap, so depths below it from VASP's cells would change by as much against VASP's own.", "DD-RSH-CAM's share of exact exchange comes from the electronic permittivity in r²SCAN, and wasn't made self-consistent. Fitted to the screening in the random-phase approximation on r²SCAN's bands, its inverse range is 1.49 Å⁻¹.", "The search can still miss a lower structure. In 91 settled defects of a random sample, twelve further random starting structures at each charge that they held lowered the least energy at some Fermi level by over 0.1 eV in 11, in r²SCAN's first supercell. The median of those falls was 0.4 eV (17% of the gap), and the largest 1.9 eV. Counting unstable charges too, 27 of 424 states fell by over 0.1 eV. This record's values include no such further random structures.", "At a charge of +6, the stage with random starts replaced the search's earlier state, for a gain of under 0.5 eV. That earlier state didn't go on to any larger supercell or hybrid, where it could be the lower. ", "To scale any error here, 0.1 eV is 1.9% of this crystal's gap in HSE06. The tests and other runs of ours that the methods' notes cite mostly used earlier builds of the programs."], "on r²SCAN": ["Aligned by the mean electrostatic potential, HSE06's valence-band top lies 0.70 eV below r²SCAN's, and its conduction-band bottom 0.39 eV above r²SCAN's, whose gap is 4.29 eV with the supercell's settings. Unless it is said below, a deep level stays put while those edges move, so its depth changes by that edge's shift.", "With r²SCAN, VASP also relaxed the states that are stable or nearly so in a larger supercell, of 144 atoms whose images lie 12.4 Å apart, and corrected them likewise. That changed their energies by +0.12 eV at +6, +0.19 eV at +5, +0.09 eV at +4, +0.05 eV at +3, +0.06 eV at +2, +0.03 eV at +1, 0.00 eV at 0, +0.08 eV at −1 and +0.06 eV at −2. The results include those changes, while the structures and the relaxation that follows a capture are the first cell's. Any other charge takes the change of the nearest one that was repeated. Counting from the valence-band top, the first cell alone gave (+6/+2) at 1.54 eV; (+2/0) at 2.01 eV; (0/−2) at 5.24 eV. Not all of that is settled.", "The level (+6/+2) takes more than one electron at once (negative U), and there the charge +5 lies 1.14 eV higher, +4 lies 0.19 eV higher and +3 lies 0.50 eV higher. The level (+2/0) takes more than one electron at once (negative U), and there the charge +1 lies 0.38 eV higher.", "Of that relaxation, 0.32 eV is the correction for the cell's size, mostly for the ions' polarisation beyond it. The motion and its forces are only those within the cell. By the forces that set off that motion, the phonons' mean energy is 45 meV, and so the Huang–Rhys factor is 45. That makes the band 0.71 eV wide at half its height in the cold, and 0.85 eV at 300 K. The two states' parabolas cross 0.12 eV up, which is the classical barrier to capture without light. Any error in HSE06's gap passes into these energies. That isn't among the levels above, since the state at a charge of +1 misses being stable by 0.38 eV where it comes nearest. Stiff modes rule the phonons' mean energy, so the Huang–Rhys factor is a lower bound. The electron is taken from its band's edge, though by this method it first traps itself in this crystal, by 0.17 eV, which would lower the zero-phonon line by as much. In our tests of an earlier version of this method in GaN, emission peaks were 0.15 to 0.9 eV too low, or 4 to 26% of its gap.", "At a charge of +6 the correction for the cell's size is 3.6 eV. It takes the charge as a point, and hasn't been tested here at so high a charge, so what rests on that state is less sure than usual.", "At a charge of −2, but for the move of the conduction-band bottom to HSE06's, electrons are bound hardly more deeply than in the perfect crystal, if at all, and may lie on the host. So that charge isn't counted. Whether a charge more negative than 0 is stable isn't known, since that turns on an energy that this method can't give.", "These numbers aren't settled, and are only for information. With the Fermi level at the valence-band top, the formation energy came out at 7.73 eV at a charge of −1 and 12.78 eV at −2. Counted from the valence-band top, the runs put the level (0/−2) at 5.28 eV.", "With the Fermi level at the valence-band top, the formation energy is −5.17 eV at a charge of +5. By these runs that charge is never stable.", "O₂ is taken as no richer than at 1000 K and 1 bar, and all else is at 0 K. With the Fermi level less than 1.31 eV above the valence-band top its energy is below zero, so it would form until it had pushed the Fermi level back.", "The size correction reaches 3.6 eV in the first supercell, so the energy at a charge of +6 and +4 is less sure. HSE06 often makes so wide a gap too narrow, by a few tenths of an eV or, in the widest, by over 2 eV, so levels may lie further from one edge or both than is given, and one just inside the true gap may be missed. The edges' error also passes into the formation energies of charged states, and of those with a shallow or localised carrier.", "The chemical potentials rest on energies at 0 K in r²SCAN, by our DFT code, of the elements, the host and any competing phases, each relaxed within its symmetry and searched for lower magnetic states in small cells. Those phases were picked from lists of known and predicted crystals by earlier calculations and learned potentials' estimates, so one may have been missed. Unmeasured cells that seem to be only the host with a little of the guest weren't counted.", "The formation energy depends only on the difference between the two chemical potentials, and other pairs may give the same.", "Between the charges 0 and −2 this S's Bader charge changes by only 0.15 e, so the carriers that make that difference probably lie mostly on the host's atoms."], "on HSE06": ["Our DFT code then relaxed the perfect cell and ten of the defect's structures in HSE06, on the same lattice. The perfect cell's atoms moved by up to 0.02 Å, which gained 0.10 eV, and the defect's structures were given the same moves beforehand. The valence-band top and the gap of 5.45 eV are HSE06's by our DFT code for the crystal's own cell, whose atoms were relaxed likewise, but on a k-mesh and with its symmetry kept. That widened the gap by 0.07 eV.", "The study in r²SCAN has these doubts. At a charge of −2, but for the move of the conduction-band bottom to HSE06's, electrons are bound hardly more deeply than in the perfect crystal, if at all, and may lie on the host. So that charge isn't counted. Whether a charge more negative than 0 is stable isn't known, since that turns on an energy that this method can't give. The hybrid started only from what was supplied, and from that study's structures, so a level beside a charge of −2 isn't settled here either.", "At each structure's end our DFT code searched for a lower electronic state, with the net spin free. The atoms were held in that search, so it can miss a state that is lower only once they have moved. For the states that count it found none more than 0.03 eV lower.", "Last, this hybrid relaxed the defect straight from each supplied structure. At +6 that gave the state that counts, whose gain on relaxing is from there.", "With r²SCAN, VASP also relaxed the states that are stable or nearly so in a larger supercell, of 144 atoms whose images lie 12.4 Å apart, and corrected them likewise. That changed their energies by +0.12 eV at +6, +0.19 eV at +5, +0.09 eV at +4, +0.05 eV at +3, +0.06 eV at +2, +0.03 eV at +1, 0.00 eV at 0, +0.08 eV at −1 and +0.06 eV at −2. HSE06 wasn't run in that cell, and its energies at those charges are given the same changes. Any other charge takes the change of the nearest one that was repeated.", "As the Fermi level rises through the gap, the defect's charge seems to go from +6 to +2, then 0, then −2. (+6/+2) lies 1.72 eV above the valence-band top and 3.73 eV below the conduction-band bottom. It takes more than one electron at once (negative U), and there the charge +5 lies 1.49 eV higher, +4 lies 0.30 eV higher and +3 lies 0.75 eV higher. (+2/0) lies 2.11 eV above the valence-band top and 3.34 eV below the conduction-band bottom. It takes more than one electron at once (negative U), and there the charge +1 lies 0.53 eV higher. (0/−2) isn't settled, and came out 5.39 eV above the valence-band top and 0.05 eV below the conduction-band bottom. It takes more than one electron at once (negative U), and there the charge −1 lies 0.19 eV higher.", "Counting from the valence-band top, the study from r²SCAN's energies, in HSE06's gap of 5.38 eV on r²SCAN's structure, has (+6/+2) at 1.52 eV; (+2/0) at 1.98 eV; (0/−2) at 5.28 eV. Not all of that study's levels are settled.", "At a charge of 0, it has 1 Hf at 2.38 Å, 2 Zr at 2.41 to 2.58 Å and 5 O at 2.68 to 2.85 Å, where O had 1 Hf at 2.05 Å, 2 Zr at 2.05 to 2.14 Å and 5 O at 2.53 to 2.96 Å, and lies 0.8 Å off the site. At a charge of +2, it has 1 O at 1.69 Å, where O had 1 Hf at 2.05 Å and 2 Zr at 2.05 to 2.14 Å (of which 1 Hf is now 2.50 Å away and 2 Zr are now 2.54 to 3.40 Å away), and lies 1.4 Å off the site. At a charge of −2, it has 2 Hf at 2.38 to 2.63 Å, 2 Zr at 2.45 to 2.53 Å and 4 O at 2.56 to 2.83 Å, where O had 1 Hf at 2.05 Å, 2 Zr at 2.05 to 2.14 Å and 1 O at 2.95 Å, and lies 1.2 Å off the site. At a charge of +6, it has 3 O at 1.52 Å, where O had 1 Hf at 2.05 Å and 2 Zr at 2.05 to 2.14 Å (of which 1 Hf is now 3.45 Å away and 2 Zr are now 3.63 to 4.78 Å away), and lies 3.0 Å off the site, and 2 Zr atoms have moved 1.3 to 1.5 Å away from the defect's site.", "At a charge of +4 it can rearrange, but the best such structure that was found misses being stable by 0.30 eV where it comes nearest: it has 3 O at 1.62 to 1.88 Å, where O had 1 Hf at 2.05 Å and 2 Zr at 2.05 to 2.14 Å (of which 1 Hf is now 2.52 Å away and 2 Zr are now 3.17 to 3.39 Å away), and lies 1.9 Å off the site.", "The defect's own relaxation in HSE06 gained 0.03 eV at +6, 0.06 eV at +5, 0.03 eV at +4, 0.03 eV at +3, 0.03 eV at +2, 0.02 eV at +1, 0.01 eV at 0, 0.02 eV at −1 and 0.02 eV at −2.", "The following capture's numbers are only for information, and aren't settled, since one of its two states isn't counted as stable. At a charge of −2 the defect can capture a hole from the valence-band top, which frees 5.20 eV. The atoms then move, by 2.3 amu^½ Å in mass-weighted distance, and give 0.72 eV to phonons, so the emission peaks at 4.48 eV. Of that relaxation, 0.30 eV is the correction for the cell's size, mostly for the ions' polarisation beyond it. The motion and its forces are only those within the cell. By the forces that set off that motion, the phonons' mean energy is 54 meV, and so the Huang–Rhys factor is 13. That makes the band 0.46 eV wide at half its height in the cold, and 0.53 eV at 300 K. The two states' parabolas cross 6.9 eV up, which is the classical barrier to capture without light. Any error in HSE06's gap passes into these energies. This capture is at the level (−1/−2), 5.20 eV above the valence-band top and 0.25 eV below the conduction-band bottom. That isn't among the levels above, since the state at a charge of −1 misses being stable by 0.19 eV where it comes nearest. In that state, with one unpaired electron and 49% of the atoms' spin on two Zr, it has 2 Hf at 2.39 to 2.68 Å, 2 Zr at 2.46 to 2.54 Å and 4 O at 2.59 to 2.83 Å, where O had 1 Hf at 2.05 Å, 2 Zr at 2.05 to 2.14 Å and 2 O at 2.84 to 2.95 Å, and lies 1.1 Å off the site.", "That near the conduction-band bottom, and at so high a charge, (0/−2) may not lie in the gap at all, given the error of the correction for the cell's size. At a charge of +6 the correction for the cell's size is 2.4 eV. It takes the charge as a point, and hasn't been tested here at so high a charge, so what rests on that state is less sure than usual.", "HSE06 often makes so wide a gap too narrow, by a few tenths of an eV or, in the widest, by over 2 eV, so levels may lie further from one edge or both than is given, and one just inside the true gap may be missed."], "on DD-RSH-CAM": ["Our DFT code then relaxed the perfect cell and ten of the defect's structures in DD-RSH-CAM, on the same lattice. The perfect cell's atoms moved by up to 0.06 Å, which gained 0.20 eV, and the defect's structures were given the same moves beforehand. The valence-band top and the gap of 6.53 eV are DD-RSH-CAM's by our DFT code for the crystal's own cell, whose atoms were relaxed likewise, but on a k-mesh and with its symmetry kept. That widened the gap by 0.14 eV. DD-RSH-CAM's share of exact exchange falls from 100% at short range to 21% at long range, which is the inverse of the crystal's electronic permittivity, and is half way between at 0.3 Å. Where a band edge is made of d levels whose shell isn't full, DD-RSH-CAM's gap can be far too wide: by 1 to 3 eV in the monoxides from MnO to NiO (Liu et al., 2020, J. Phys.: Condens. Matter 32, 015502). In our tests it is 0.7 eV too wide in TiO₂, whose shell is empty, and in LiCoO₂, whose cobalt has no moment, it is 6.5 eV where HSE06 gives 4.2.", "The study in r²SCAN has these doubts. At a charge of −2, but for the move of the conduction-band bottom to HSE06's, electrons are bound hardly more deeply than in the perfect crystal, if at all, and may lie on the host. So that charge isn't counted. Whether a charge more negative than 0 is stable isn't known, since that turns on an energy that this method can't give. The hybrid started only from what was supplied, and from that study's structures, so a level beside a charge of −2 isn't settled here either.", "At each structure's end our DFT code searched for a lower electronic state, with the net spin free. The atoms were held in that search, so it can miss a state that is lower only once they have moved. For the states that count it found none more than 0.03 eV lower.", "Last, this hybrid relaxed the defect straight from each supplied structure. At +6 that gave the state that counts, whose gain on relaxing is from there.", "With r²SCAN, VASP also relaxed the states that are stable or nearly so in a larger supercell, of 144 atoms whose images lie 12.4 Å apart, and corrected them likewise. That changed their energies by +0.12 eV at +6, +0.19 eV at +5, +0.09 eV at +4, +0.05 eV at +3, +0.06 eV at +2, +0.03 eV at +1, 0.00 eV at 0, +0.08 eV at −1 and +0.06 eV at −2. DD-RSH-CAM wasn't run in that cell, and its energies at those charges are given the same changes. Any other charge takes the change of the nearest one that was repeated.", "As the Fermi level rises through the gap, the defect's charge seems to go from +6 to +2, then 0, then −2. (+6/+2) lies 2.48 eV above the valence-band top and 4.05 eV below the conduction-band bottom. It takes more than one electron at once (negative U), and there the charge +5 lies 1.66 eV higher, +4 lies 0.39 eV higher and +3 lies 0.85 eV higher. (+2/0) lies 2.82 eV above the valence-band top and 3.71 eV below the conduction-band bottom. It takes more than one electron at once (negative U), and there the charge +1 lies 0.56 eV higher. (0/−2) isn't settled, and came out 6.08 eV above the valence-band top and 0.45 eV below the conduction-band bottom. It takes more than one electron at once (negative U), and there the charge −1 lies 0.12 eV higher.", "Counting from the valence-band top, the study from r²SCAN's energies, in HSE06's gap of 5.4 eV, has (+6/+2) at 1.52 eV; (+2/0) at 1.98 eV; (0/−2) at 5.28 eV. That puts (+6/+2) 3.85 eV, (+2/0) 3.40 eV and (0/−2) 0.10 eV below HSE06's conduction-band bottom. Not all of that study's levels are settled.", "At a charge of 0, it has 1 Hf at 2.38 Å, 2 Zr at 2.40 to 2.56 Å and 5 O at 2.68 to 2.84 Å, where O had 1 Hf at 2.05 Å, 2 Zr at 2.05 to 2.13 Å and 5 O at 2.53 to 2.99 Å, and lies 0.8 Å off the site. At a charge of +2, it has 1 O at 1.67 Å, where O had 1 Hf at 2.05 Å and 2 Zr at 2.05 to 2.13 Å (of which 1 Hf is now 2.50 Å away and 2 Zr are now 2.53 to 3.40 Å away), and lies 1.4 Å off the site. At a charge of −2, it has 2 Hf at 2.38 to 2.62 Å, 2 Zr at 2.45 to 2.52 Å and 5 O at 2.56 to 2.89 Å, where O had 1 Hf at 2.05 Å, 2 Zr at 2.05 to 2.13 Å and 2 O at 2.86 to 2.95 Å, and lies 1.2 Å off the site. At a charge of +6, it has 3 O at 1.51 Å, where O had 1 Hf at 2.05 Å and 2 Zr at 2.05 to 2.13 Å (of which 1 Hf is now 3.47 Å away and 2 Zr are now 3.63 to 4.79 Å away), and lies 3.1 Å off the site, and 2 Zr atoms have moved 1.3 to 1.5 Å away from the defect's site.", "At a charge of +4 it can rearrange, but the best such structure that was found misses being stable by 0.39 eV where it comes nearest: it has 3 O at 1.59 to 1.90 Å, where O had 1 Hf at 2.05 Å and 2 Zr at 2.05 to 2.13 Å (of which 1 Hf is now 2.54 Å away and 2 Zr are now 3.18 to 3.40 Å away), and lies 1.9 Å off the site.", "The defect's own relaxation in DD-RSH-CAM gained 0.20 eV at +6, 0.25 eV at +5, 0.14 eV at +4, 0.09 eV at +3, 0.08 eV at +2, 0.07 eV at +1, 0.03 eV at 0, 0.04 eV at −1 and 0.04 eV at −2.", "The following capture's numbers are only for information, and aren't settled, since one of its two states isn't counted as stable. At a charge of −2 the defect can capture a hole from the valence-band top, which frees 5.96 eV. The atoms then move, by 2.3 amu^½ Å in mass-weighted distance, and give 0.75 eV to phonons, so the emission peaks at 5.21 eV. Of that relaxation, 0.30 eV is the correction for the cell's size, mostly for the ions' polarisation beyond it. The motion and its forces are only those within the cell. By the forces that set off that motion, the phonons' mean energy is 55 meV, and so the Huang–Rhys factor is 14. That makes the band 0.48 eV wide at half its height in the cold, and 0.54 eV at 300 K. The two states' parabolas cross 9.1 eV up, which is the classical barrier to capture without light. Any error in DD-RSH-CAM's gap passes into these energies. This capture is at the level (−1/−2), 5.96 eV above the valence-band top and 0.57 eV below the conduction-band bottom. That isn't among the levels above, since the state at a charge of −1 misses being stable by 0.12 eV where it comes nearest. In that state, with one unpaired electron and 54% of the atoms' spin on two Zr, it has 2 Hf at 2.40 to 2.68 Å, 2 Zr at 2.47 to 2.54 Å and 5 O at 2.60 to 2.93 Å, where O had 1 Hf at 2.05 Å, 2 Zr at 2.05 to 2.13 Å and 3 O at 2.77 to 2.95 Å, and lies 1.1 Å off the site.", "At a charge of +6 the correction for the cell's size is 2.4 eV. It takes the charge as a point, and hasn't been tested here at so high a charge, so what rests on that state is less sure than usual."]}, "run_times": ["HSE06 single point, with a search for lower states, in our DFT code, 2 runs (72 atoms): 433 to 518 s each on 8 vCPUs (AMD EPYC).", "HSE06 relaxation, with a search for lower states, in our DFT code, 10 runs (72 atoms): 307 to 2,329 s each on 8 vCPUs (AMD EPYC, Intel Xeon).", "HSE06 band edges of the host in our DFT code (12 atoms): 26 s on 16 vCPUs (AMD EPYC).", "HSE06 relaxation of the host's own cell in our DFT code (12 atoms): 180 s on 8 vCPUs (Intel Xeon).", "HSE06 band edges of the host in our DFT code (12 atoms): 40 s on 8 vCPUs (AMD EPYC).", "DD-RSH-CAM single point, with a search for lower states, in our DFT code, 2 runs (72 atoms): 738 to 1,099 s each on 8 vCPUs (AMD EPYC, Intel Xeon).", "DD-RSH-CAM relaxation, with a search for lower states, in our DFT code, 10 runs (72 atoms): 609 to 6,080 s each on 8 vCPUs (AMD EPYC, Intel Xeon).", "DD-RSH-CAM band edges of the host in our DFT code (12 atoms): 32 s on 16 vCPUs (AMD EPYC).", "DD-RSH-CAM relaxation of the host's own cell in our DFT code (12 atoms): 278 s on 8 vCPUs (Intel Xeon).", "DD-RSH-CAM band edges of the host in our DFT code (12 atoms): 132 s on 8 vCPUs (AMD EPYC).", "HSE06 relaxation, with a search for lower states, in our DFT code (72 atoms): 29 s on one H100.", "DD-RSH-CAM relaxation, with a search for lower states, in our DFT code (72 atoms): 32 s on one H100.", "HSE06 single point of a reference in our DFT code, 2 runs (2 to 32 atoms): 10 to 114 s each on 8 vCPUs (AMD EPYC).", "r²SCAN single point, with a search for lower states, in our DFT code, 5 runs (72 atoms): 38 to 152 s each on 8 vCPUs (AMD EPYC, Intel Xeon).", "r²SCAN single point of a reference in our DFT code, 2 runs (2 to 32 atoms): 9 to 12 s each on 8 vCPUs (AMD EPYC).", "G₀W₀ of the host in our DFT code (12 atoms): 14 s on 16 vCPUs (AMD EPYC).", "G₀W₀ of a doped supercell in our DFT code, 3 runs (72 atoms): 93 to 136 s each on 16 vCPUs (Intel Xeon)."]}